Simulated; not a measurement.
{"formula": "CaAcBiTe", "space_group": "R3m", "property": "refractive index and optical absorption", "method": {"name": "r²SCAN with spin–orbit coupling, by independent particles, with the shift that would give HSE06's gap without the coupling, and without excitons, local fields or phonons", "program": "dft", "known_error": "In our tests it missed 15 measured gaps of compounds of Tl, Pb or Bi by 0.4 eV on average, mostly too low, and eight refractive indices were 4% too high."}, "notes": ["Each transition is smeared by 0.1 eV, which limits how well an onset is placed.", "The remaining notes are on the crystal's structure and ground state.", "The ground state's two gaps alone don't show whether spin–orbit coupling has inverted the bands.", "Without spin–orbit coupling, the gap in r²SCAN+rVV10 of a compound of Pb, Bi or Po can be far wider than the real one, as it is in PbTe and Bi₂Te₃.", "With spin–orbit coupling a gap in r²SCAN+rVV10 is usually too narrow, unless the bands are inverted, so it needn't be nearer the real one than the gap without."], "caution": "Some of these results are doubtful; see the notes after them.", "structure": {"cell": {"a": 4.73, "c": 22.679}, "sites": [["Ca", "3a", 0, 0, 0], ["Ac", "3a", 0, 0, 0.4941], ["Bi", "3a", 0, 0, 0.7434], ["Te", "3a", 0, 0, 0.2517]], "relaxed_in": "r²SCAN+rVV10", "starting_structure": "a calculated one from the Alexandria database"}, "values": {"refractive_index_at_long_wavelengths": 3.17, "electronic_permittivity": 10.0, "refractive_index_at_589_nm": 3.39, "refractive_index_at_589_nm_by_polarisation": {"across c": 3.41, "along c": 3.34}, "birefringence_at_long_wavelengths": 0.056, "birefringence_at_589_nm": 0.074, "abbe_number": null, "onset_of_direct_absorption_at_1_per_μm_eV": 1.06, "onset_above_band_gap_eV": 0.73, "onset_of_direct_absorption_at_10_per_μm_eV": 1.65, "direct_absorption_at_589_nm_per_μm": 22, "efficiency_of_an_ideal_solar_cell_0.5_μm_thick_by_direct_absorption_percent": 3.9}, "ground_state": {"method": "r²SCAN+rVV10", "program": "dft", "energy_above_hull_meV_per_atom": 70, "magnetic_order": "none"}, "notes_on_the_results": {"notes": ["Every transition is moved up by 0.22 eV, which without the coupling would make the least direct gap 1.45 eV, as in HSE06. The coupling narrows r²SCAN's least direct gap by 0.39 eV, to 0.84 eV, which the shift makes 1.06 eV. It narrows r²SCAN's band gap by 0.47 eV, and the same change turns the 0.80 eV in HSE06 into 0.33 eV.", "Up to 8 eV, the mean ε₂, smoothed by 0.1 eV, has peaks of 7.4 at 2.3 eV and 10 at 4.2 eV.", "Light of 589 nm lies above the direct gap, so the index there is the real part of a complex one, which we haven't tested and which can change fast with the wavelength. The mean index doesn't rise from 656 nm to 486, where it is 3.57 and 2.96, so it has no Abbe number.", "Sunlight (AM1.5G) offers 68.4 mA/cm² above the band gap of 0.33 eV, of which a film 500 nm thick on a mirror, with no reflection at its front, absorbs 45.0 by direct transitions. With only the radiative loss of a perfect absorber with that gap, a film's efficiency would be 3.9%. With so indirect a gap a real film also absorbs with a phonon's help, as silicon does, and could be far more efficient.", "Without the coupling, by the same functional and shift, absorption would reach 1 per μm at 1.45 eV, which is 0.65 eV above its band gap of 0.80 eV; at 589 nm the absorption would be 18 per μm and the index 3.55; a film's efficiency would be 14.1%.", "The coupling could be strong enough here to have inverted the bands, which this crystal's symmetry wouldn't show. If it has, this isn't an ordinary insulator's spectrum."]}, "run_times": {"this_property": ["r²SCAN single point, 2 runs (4 atoms): 7 s (64 k-points) and 12 s (256 k-points) on 4 vCPUs (Intel Xeon).", "r²SCAN single point with band energies, 2 runs (4 atoms, 196 k-points): 15 s (bands at 8 k-points) and 30 s (bands at 98 k-points) on 4 vCPUs (Intel Xeon).", "HSE06 single point with band energies (4 atoms, 108 k-points, bands at 1 k-point): 18 s on 16 vCPUs (Intel Xeon).", "r²SCAN+SOC single point with band energies (4 atoms, 108 k-points, with a search for the band edges over many further k-points): 63 s on 16 vCPUs (Intel Xeon).", "r²SCAN+SOC ground state and band symmetries (4 atoms, 6×6×6 k-mesh): 36 s on 16 vCPUs (Intel Xeon).", "r²SCAN+SOC single point with independent-particle optics (4 atoms, 196 k-points, 12,544-point k-mesh for the optics, 86 empty bands): 13 min on 32 vCPUs (Intel Xeon).", "r²SCAN single point with independent-particle optics (4 atoms, 196 k-points, 12,544-point k-mesh for the optics, 43 empty bands): 4.2 min on 16 vCPUs (Intel Xeon).", "r²SCAN single point with independent-particle optics (4 atoms, 256 k-points, 43 empty bands, k·p interpolation between the k-points): 11 min on 4 vCPUs (Intel Xeon).", "Together these used 9.5 vCPU-hours."]}}